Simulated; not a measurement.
{"formula": "AlNbO4", "space_group": "C2/m", "property": "point defect", "of": {"defect": "Si on Al's site"}, "method": {"name": "HSE06 supercell at one k-point, with the atoms held where r²SCAN left them after a search in PBEsol, and corrected for its size", "program": "VASP 6.6.1, with our DFT code for the band gap and the permittivities, and pydefect 0.10.1 for the correction"}, "notes": ["Charges from +1 to −1 were calculated, in a supercell of 96 atoms whose images lie 10.0 Å apart. There, at one mean-value k-point, away from Γ, VASP relaxed ten defect structures with PBEsol, and then, with r²SCAN, the best at each charge that the defect held. A relaxation stops, often at its first step in the second functional, once it is predicted to gain under 4 meV more in the first or 8 meV in the second, and that gain is counted. One that runs out of steps may have up to 50 meV left. The size correction (after Kumagai and Oba) uses a static permittivity of 8.0 to 14.4 by axis.", "Only the nearest neighbours are listed, so longer bonds may be left out.", "In such a compound of Nb, HSE06's gap may be too wide as well as too narrow, and the levels' depths err with it.", "The remaining notes are on the crystal's structure and ground state.", "A crystal with this formula and space group has been made, but this one began from another, predicted structure, and needn't have the same arrangement of atoms.", "In a wide-gap oxide of Ti, V, Nb, Ta, Mo or W, the gap in r²SCAN is typically 0 to 15% below the measured edge of absorption, by our tests."], "caution": "Some of these results are doubtful; see the notes after them.", "structure": {"cell": {"a": 11.828, "b": 3.769, "c": 6.611, "beta": 105.91}, "sites": [["Al", "4i", 0.0994, 0, 0.1814], ["Nb", "4i", 0.1905, 0, 0.7521], ["O", "4i", 0.0624, 0, 0.8778], ["O", "4i", 0.1291, 0, 0.4748], ["O", "4i", 0.2659, 0, 0.1721], ["O", "4i", 0.3651, 0, 0.8056]], "relaxed_in": "r²SCAN", "starting_structure": "a calculated one from the Materials Project"}, "values": {"host_band_gap_eV": 4.67, "stable_charges": [1, 0], "further_charges_may_be_stable": true, "transition_levels": [{"charges": "+1/0", "above_valence_band_eV": 4.06, "below_conduction_band_eV": 0.61}]}, "ground_state": {"method": "r²SCAN", "program": "our DFT code", "energy_above_hull_meV_per_atom": 51, "magnetic_order": "none"}, "notes_on_the_results": {"notes": ["VASP then ran HSE06 on two of the defect's structures and on the perfect cell, with the atoms held. Those are the states that were stable in r²SCAN or might become so, and the hybrid hasn't tested any other charge. The valence-band top is the perfect cell's highest level, moved by r²SCAN's step from its k-point to the true top, and the gap of 4.7 eV is HSE06's by our DFT code.", "As the Fermi level rises through the gap, the defect's charge goes from +1 to 0. (+1/0) lies 4.06 eV above the valence-band top and 0.61 eV below the conduction-band bottom. No negative state was found to be stable in the gap (but no starting structure put a second electron into the first one's distortion).", "Counting from the valence-band top, the study from r²SCAN's energies, in the same gap, has (+1/0) at 3.75 eV. That study's energy at a charge of 0 isn't plain r²SCAN's, whose self-interaction tends to spread a carrier. The trapped electron's energy is taken from its orbital, as calculated in the same structure without that carrier.", "At a charge of +1, it has 6 O at 1.74 to 1.86 Å, where Al had 6 O at 1.84 to 1.99 Å. At a charge of 0, with one unpaired electron and 83% of the atoms' spin on one Nb, it has 6 O at 1.74 to 1.85 Å, where Al had 6 O at 1.84 to 1.99 Å.", "With self-interaction taken out, the study in r²SCAN traps an electron 0.92 eV from the conduction-band bottom, at a charge of 0. Methods can differ by half an eV or more on such a carrier, even on one structure.", "At a charge of −1 the extra electrons spread widely from each of the search's usual starting structures that settled in PBEsol, whose conduction band lies too low. So four distorted starting structures were relaxed again at a k-point where that band lies 0.21 eV higher. None gave a settled structure with those electrons localised in the gap. A DX centre isn't ruled out.", "The remaining notes are on the crystal's structure and ground state.", "The crystal lies 51 meV per atom above another structure of this formula, one from the Materials Project in space group C2/m too but with its atoms arranged differently."], "on_the_method": {"known_error": "Twenty donors' levels were 0.13 eV from measured ones on average, but the eight deeper than 0.1 eV were 0.3 off and the worst 1.2."}}, "run_times": {"this_property": ["Our DFT code, r²SCAN single point (12 atoms, 72 k-points): 9 s on 4 vCPUs (AMD EPYC).", "Our DFT code, HSE06 single point with band energies (12 atoms, 36 k-points, bands at 4 k-points): 29 s on 16 vCPUs (AMD EPYC).", "Our DFT code, r²SCAN single point with band energies (12 atoms, 128 k-points, bands at 4 k-points): 12 s on 4 vCPUs (AMD EPYC).", "Our DFT code, r²SCAN DFPT Γ-point phonons, permittivity and Born charges with their ground state (12 atoms, 72 k-points, further k-points of its own for the field's response): 18 s on 16 vCPUs (AMD EPYC).", "pydefect, finite-size charge corrections, 18 runs: 2 to 4 s each on 4 vCPUs, summing to 49 s.", "Its runs, timed or not, include those on the perfect crystal, and the semilocal search for the defect's structures."]}}